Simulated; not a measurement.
{"formula": "Sc2MnFeGe2C", "space_group": "Cm", "property": "relaxed structure and formation energy", "method": {"name": "r²SCAN", "program": "dft", "known_error": "On magnetic metals in our tests, it missed measured formation enthalpies by 0.08 eV per atom and volumes by 2% on average. Its competing phases and elements may have used any of our builds. Put on one zero, their energies agreed within 0.13 meV per atom in nine of ten, but about one magnetic run in fifty ended in another state."}, "notes": ["A learned potential took the relaxation's first steps, and DFT finished it. No distortion of lower symmetry was looked for, except any that an order of spins or orbitals brings, so the crystal may be unstable against one.", "The hull is built from a list of measured and predicted phases of these elements, in the same method. Most of those were relaxed by a learned potential and then loosely by DFT, which in a few left the potential's cell as it was.", "In our tests the cohesive energies of 22 transition metals missed by 0.4 eV per atom on average, and a compound carries its elements' errors in proportion.", "The states at the Fermi level are averaged over about 0.1 eV.", "A label such as Sc1 counts that element's sites, in the structure's order.", "Our list of phases has no other structure of this formula, so none was compared.", "r²SCAN puts the magnetic metals Cr, Fe and Co too low in energy beside many of their compounds, so one that has been made can seem unstable, most of all where that element is among its competing phases. In our tests, the formation energies of CoSb, Co₂P, Zr₂Co, HfCo₂, FeGe, FeSi and Cr₃Si lay about 0.1 to 0.2 eV per atom above measured ones, but those of Pt's alloys with Cr or Fe (CrPt₃, FePt, FePt₃ and Fe₃Pt) lay about as far below.", "r²SCAN can give a metal moments that are too large, or that the real one lacks, and can choose the wrong order."], "structure": {"cell": {"a": 10.537, "b": 3.595, "c": 6.738, "beta": 125.16}, "sites": [["Sc", "2a", 0, 0, 0], ["Sc", "2a", 0.1215, 0, 0.5491], ["Mn", "2a", 0.3608, 0, 0.1975], ["Fe", "2a", 0.7589, 0, 0.3527], ["Ge", "2a", 0.4142, 0, 0.6114], ["Ge", "2a", 0.7043, 0, 0.9345], ["C", "2a", 0.5604, 0, 0.2748]], "relaxed_in": "r²SCAN", "before_relaxation": {"source": "a calculated one from the Open Quantum Materials Database", "space_group": "Cm", "cell": {"a": 10.306, "b": 3.811, "c": 6.498, "beta": 126.58}, "sites": [["Sc", "2a", 0, 0, 0], ["Sc", "2a", 0.1127, 0, 0.5598], ["Mn", "2a", 0.3577, 0, 0.1894], ["Fe", "2a", 0.7577, 0, 0.3728], ["Ge", "2a", 0.4, 0, 0.5924], ["Ge", "2a", 0.7092, 0, 0.9667], ["C", "2a", 0.5573, 0, 0.281]]}}, "values": {"formation_energy_eV_per_atom": -0.546, "energy_above_hull_meV_per_atom": 25, "cohesive_energy_eV_per_atom": 5.02, "band_gap_eV": 0.0, "states_at_fermi_level_per_eV_per_atom": 0.38, "unenhanced_sommerfeld_coefficient_mJ_per_K2_per_mol_of_atoms": 0.9, "density_g_per_cm3": 5.7, "volume_Å3_per_atom": 14.91, "magnetic_order": "antiferromagnetic", "kind_of_order_is_decided_in_this_method": true, "net_moment_μB_per_formula_unit": 0.0, "dimensions_of_bonding": 3, "is_polar": true, "nearest_neighbours_Å": {"Fe–C": 1.84, "Mn–C": 1.85, "Fe–Ge": 2.38, "Mn–Ge": 2.39, "Sc–C": 2.39}, "neighbours": {"Sc1": "2 C at 2.39 Å (98° apart), 5 Ge (2 at 2.86, 1 at 2.88 and 2 at 3.03 Å), 2 Fe at 2.98 Å, 3 Mn (2 at 3.07 and 1 at 3.22 Å) and 1 Sc at 3.14 Å", "Sc2": "2 C at 2.39 Å (98° apart), 5 Ge (2 at 2.85, 1 at 2.86 and 2 at 3.04 Å), 2 Mn at 2.98 Å, 3 Fe (2 at 3.05 and 1 at 3.24 Å) and 1 Sc at 3.14 Å", "Mn": "1 C at 1.85 Å, 3 Ge (2 at 2.39 and 1 at 2.51 Å), 2 Fe at 2.60 Å and 5 Sc (2 at 2.98, 2 at 3.07 and 1 at 3.22 Å)", "Fe": "1 C at 1.84 Å, 3 Ge (2 at 2.38 and 1 at 2.53 Å), 2 Mn at 2.60 Å and 5 Sc (2 at 2.98, 2 at 3.05 and 1 at 3.24 Å)", "Ge1": "2 Fe at 2.38 Å, 1 Mn at 2.51 Å, 1 Ge at 2.53 Å and 5 Sc (3 at 2.86 and 2 at 3.04 Å)", "Ge2": "2 Mn at 2.39 Å, 1 Fe at 2.53 Å, 1 Ge at 2.53 Å and 5 Sc (2 at 2.85, 1 at 2.88 and 2 at 3.03 Å)", "C": "1 Fe at 1.84 Å, 1 Mn at 1.85 Å (Fe–C–Mn 180°) and 4 Sc at 2.39 Å [CFeMnSc₄ octahedron, angles 82 to 98°]"}, "shortest_distances_of_other_pairs_Å": {"Mn–Mn": 3.59, "Fe–Fe": 3.59}, "lowest_mixture_of_other_formulas": [{"formula": "Sc2Fe2Ge2C", "space_group": "C2/m", "share_of_atoms": 0.5, "formation_energy_eV_per_atom": -0.529, "structure_is_from": "our own calculations"}, {"formula": "Sc2Mn2Ge2C", "space_group": "I4/mmm", "share_of_atoms": 0.5, "formation_energy_eV_per_atom": -0.613, "structure_is_from": "Alexandria"}], "energy_above_that_mixture_meV_per_atom": 25}, "notes_on_the_results": {"notes": ["The formation energy is relative to hcp Sc (ferromagnetic in r²SCAN, unlike the real metal; the moments lower that metal by about 40 meV per Sc atom), antiferromagnetic δ-Mn (lower in r²SCAN than its usual form), ferromagnetic bcc Fe, diamond Ge and graphite."]}, "run_times": {"relaxation_and_ground_state": ["The learned potential PET-OMat, first guess at the structure, which DFT may not use (7 atoms): 12 s on 4 vCPUs (AMD EPYC).", "r²SCAN single point (7 atoms, 96 k-points, spin-polarised): 3.0 min on 4 vCPUs (AMD EPYC).", "r²SCAN relaxation, 4 runs: from 17 s (7 atoms, 360 k-points, 7 steps) to 52 s (14 atoms, 180 k-points, spin-polarised, 6 steps) on 16 vCPUs (AMD EPYC), summing to 2.4 min.", "r²SCAN single point (7 atoms, 432 k-points, light settings): 17 s on 4 vCPUs (AMD EPYC).", "r²SCAN single point, 24 runs (spin-polarised): from 10 s (7 atoms, 432 k-points, light settings) to 49 s (14 atoms, 240 k-points, light settings) on 16 vCPUs (AMD EPYC), summing to 9.8 min.", "r²SCAN single point with band energies (14 atoms, 576 k-points, bands at 316 k-points, spin-polarised): 1.7 min on 16 vCPUs (AMD EPYC).", "Together these used 3.9 vCPU-hours."]}}